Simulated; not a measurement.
{"formula": "Nb2Ru5SiB2", "space_group": "P4/mbm", "property": "orbital make-up of the electronic states", "method": {"name": "r²SCAN, with Löwdin's projections of the states", "program": "our DFT code", "known_error": "In our tests on 61 crystals, our DFT code and VASP agreed within 0.05 eV on a centre and 1 point on a share nine times in ten, but another choice of orbitals often changes a share by 10 to 60% of itself, and typically moves a centre by 0.1 eV, or by 0.3 for an early metal's d and 0.7 for a metal's p."}, "notes": ["Our DFT code projects the states on free atoms' orbitals, made orthogonal by Löwdin's method, and our own script averages over energy, so counts and shares are approximate.", "A shell's centre is the mean energy of the middle 80% of its filled states, over all its element's atoms, and its marks are the means around their 10% and 90% points. Its count includes its share of the bonds, so a formally empty shell has one too.", "Energies are from the Fermi level, and states are counted down to −12 eV, or −17 for Nb 4d, Si 3p and B 2p. A shell may have gaps between its marks, so its centre is a mean and needn't be a level. Weight in a distant band can pull a mark far out, and the centre too.", "Densities of states are of both spins, and are converged to about 5%, except beside narrow peaks and in dips. Those at the Fermi level are averaged over about 0.1 eV, so beside a steep edge they take in its tail.", "The rest of the states lies in shells that aren't named, such as most elements' outer s, or in no orbital, as between the atoms. Most metals' empty p shells aren't projected on, so their neighbours' counts and shares take in part of that weight."], "values": {"filled_shells": {"Nb 4d": {"electrons_per_atom": 3.9, "centre_eV": -2.94, "lower_mark_eV": -5.9, "upper_mark_eV": -0.7}, "Ru 4d": {"electrons_per_atom": 7.3, "centre_eV": -3.12, "lower_mark_eV": -6.1, "upper_mark_eV": -1.0}, "Si 3p": {"electrons_per_atom": 2.7, "centre_eV": -4.4, "lower_mark_eV": -7.1, "upper_mark_eV": -1.7}, "B 2p": {"electrons_per_atom": 2.4, "centre_eV": -4.56, "lower_mark_eV": -6.5, "upper_mark_eV": -1.8}}, "states_at_the_fermi_level_per_eV_per_atom": 0.33, "mean_states_per_eV_per_atom_in_ranges_from_the_fermi_level": {"−1.5 to 0 eV": 0.72, "−0.3 to 0 eV": 0.4, "0 to 0.3 eV": 0.28, "0 to 1.5 eV": 0.46}, "shares_at_the_fermi_level_percent": {"Ru 4d": 46, "Nb 4d": 37, "B 2p": 5, "Si 3p": 2, "the rest": 10}, "states_at_the_fermi_level_per_eV_per_atom_of_its_element": {"Nb 4d": 0.6, "Ru 4d": 0.3, "Si 3p": 0.059, "B 2p": 0.078}}, "structure": {"cell": {"a": 9.218, "c": 2.941}, "sites": [["Nb", "4g", 0.1768, 0.6768, 0], ["Ru", "2c", 0, 0.5, 0.5], ["Ru", "8j", 0.0671, 0.2113, 0.5], ["Si", "2a", 0, 0, 0], ["B", "4g", 0.3754, 0.8754, 0]], "relaxed_in": "r²SCAN", "starting_structure": "a calculated one from the Alexandria database"}, "ground_state": {"method": "r²SCAN", "program": "our DFT code", "energy_above_hull_meV_per_atom": 0, "magnetic_order": "none"}, "notes_on_the_results": {"notes": ["Within 1.5 eV of the Fermi level the density of states, per eV and atom and averaged over about 0.1 eV, is highest (1.22) at −1.35 eV. Within 1.5 eV of the Fermi level it is lowest (0.17) at +0.65 eV."]}, "run_times": {"this_property": ["Our DFT code, r²SCAN single point with density of states (20 atoms, 192 k-points, 1,078-point k-mesh for the density of states): 22 s on 16 vCPUs (AMD EPYC)."]}}